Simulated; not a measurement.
{"formula": "Sc2RuAuC", "space_group": "P4/mmm", "property": "relaxed structure and formation energy", "method": {"name": "r²SCAN", "program": "our DFT code", "known_error": "On alloys and other crystals with few anions or none in our tests, it missed measured formation enthalpies by 0.05 eV per atom and volumes by 1.5% on average. Its competing phases and elements may have used any of our builds. Put on one zero, their energies agreed within 0.13 meV per atom in nine of ten, but about one magnetic run in fifty ended in another state."}, "notes": ["A learned potential took the relaxation's first steps, and DFT finished it. No distortion of lower symmetry was looked for, except any that an order of spins or orbitals brings, so the crystal may be unstable against one.", "The values with spin–orbit coupling rest on a further run, with no atom moved. All the others leave it out. In our tests on six compounds, our DFT code and VASP differed by 0.01 eV per atom on average in the coupling's effect on the formation energy.", "The hull is built from a list of measured and predicted phases of these elements, in the same method. Most of those were relaxed by a learned potential and then loosely by DFT, which in a few left the potential's cell as it was.", "In our tests the cohesive energies of 22 transition metals missed by 0.4 eV per atom on average, and a compound carries its elements' errors in proportion.", "The states at the Fermi level are averaged over about 0.1 eV.", "Our list of phases has no other structure of this formula, so none was compared."], "structure": {"cell": {"a": 4.544, "c": 3.868}, "sites": [["Sc", "2e", 0, 0.5, 0.5], ["Ru", "1a", 0, 0, 0], ["Au", "1c", 0.5, 0.5, 0], ["C", "1b", 0, 0, 0.5]], "relaxed_in": "r²SCAN", "before_relaxation": {"source": "a calculated one from the Alexandria database", "space_group": "P4/mmm", "cell": {"a": 4.58, "c": 3.891}, "sites": [["Sc", "2e", 0, 0.5, 0.5], ["Ru", "1a", 0, 0, 0], ["Au", "1c", 0.5, 0.5, 0], ["C", "1b", 0, 0, 0.5]]}}, "values": {"formation_energy_eV_per_atom": -0.65, "energy_above_hull_meV_per_atom": 39, "cohesive_energy_eV_per_atom": 5.73, "band_gap_eV": 0.0, "states_at_fermi_level_per_eV_per_atom": 0.58, "unenhanced_sommerfeld_coefficient_mJ_per_K2_per_mol_of_atoms": 1.37, "density_g_per_cm3": 8.32, "volume_Å3_per_atom": 15.97, "magnetic_order": "none", "formation_energy_with_spin_orbit_eV_per_atom": -0.661, "band_gap_with_spin_orbit_eV": 0.0, "states_at_fermi_level_with_spin_orbit_per_eV_per_atom": 0.57, "dimensions_of_bonding": 3, "is_polar": false, "nearest_neighbours_Å": {"Ru–C": 1.93, "Sc–C": 2.27, "Sc–Au": 2.98}, "neighbours": {"Sc": "2 C at 2.27 Å (180° apart), 4 Ru at 2.98 Å, 4 Au at 2.98 Å and 4 Sc at 3.21 Å", "Ru": "2 C at 1.93 Å (180° apart), 8 Sc at 2.98 Å and 4 Au at 3.21 Å", "Au": "8 Sc at 2.98 Å and 4 Ru at 3.21 Å [cuboctahedron]", "C": "2 Ru at 1.93 Å (180° apart) and 4 Sc at 2.27 Å [CRu₂Sc₄ octahedron]"}, "shortest_distances_of_other_pairs_Å": {"Ru–Ru": 3.87, "Au–Au": 3.87}, "lowest_mixture_of_other_formulas": [{"formula": "Sc3RuC4", "space_group": "C2/m", "share_of_atoms": 0.377, "formation_energy_eV_per_atom": -0.589, "structure_is_from": "the Materials Project"}, {"formula": "Sc3Ru2Au", "space_group": "P4/mmm", "share_of_atoms": 0.353, "formation_energy_eV_per_atom": -0.749, "structure_is_from": "OQMD"}, {"formula": "ScAu2", "space_group": "I4/mmm", "share_of_atoms": 0.212, "formation_energy_eV_per_atom": -0.874, "structure_is_from": "the Materials Project"}, {"formula": "ScRu3C", "space_group": "Pm-3m", "share_of_atoms": 0.059, "formation_energy_eV_per_atom": -0.305, "structure_is_from": "the Materials Project"}], "energy_above_that_mixture_meV_per_atom": 39}, "notes_on_the_results": {"notes": ["The formation energy is relative to hcp Sc (ferromagnetic in r²SCAN, unlike the real metal; the moments lower that metal by about 40 meV per Sc atom), hcp Ru, fcc Au and graphite.", "No lower state came from starting with parallel or opposed spins."]}, "run_times": {"relaxation_and_ground_state": ["The learned potential PET-MAD, first guess at the structure, which DFT may not use (5 atoms): 11 s on 4 vCPUs (Intel Xeon).", "Our DFT code, r²SCAN single point, 11 runs: from 6 s (5 atoms, 108 k-points, spin-polarised) to 21 s (10 atoms, 192 k-points, spin-polarised, light settings) on 4 vCPUs (AMD EPYC), summing to 2.4 min.", "Our DFT code, r²SCAN relaxation (5 atoms, 448 k-points, 4 steps): 12 s on 4 vCPUs (AMD EPYC).", "Our DFT code, r²SCAN single point with band energies (5 atoms, 504 k-points, bands at 237 k-points): 10 s on 4 vCPUs (AMD EPYC).", "Our DFT code, r²SCAN single point with density of states (5 atoms, 250 k-points, 2,000-point k-mesh for the density of states): 15 s on 4 vCPUs (AMD EPYC).", "Our DFT code, r²SCAN+SOC single point with density of states (5 atoms, 250 k-points, 2,000-point k-mesh for the density of states): 13 s on 16 vCPUs (AMD EPYC).", "Together these used 16 vCPU-minutes."]}}